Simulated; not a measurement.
{"formula": "BaCaCdP2", "space_group": "Cmc2_1", "property": "relaxed structure and formation energy", "method": {"name": "r²SCAN+rVV10", "program": "dft"}, "notes": ["A learned potential took the relaxation's first steps, and DFT finished it. No distortion of lower symmetry was looked for, except any that an order of spins or orbitals brings, so the crystal may be unstable against one.", "The hull is built from a list of measured and predicted phases of these elements, in the same method. Most of those were relaxed by a learned potential and then loosely by DFT, which in a few left the potential's cell as it was.", "A label such as P1 counts that element's sites, in the structure's order.", "The formation energy is relative to bcc Ba, fcc Ca, hcp Cd and black P (measured enthalpies usually start from red P or else from white P, which lies higher).", "Our list of phases has no other structure of this formula, so none was compared.", "The gap in r²SCAN+rVV10 is typically 20 to 30% too narrow, by our tests."], "values": {"formation_energy_eV_per_atom": -1.138, "energy_above_hull_meV_per_atom": 0, "cohesive_energy_eV_per_atom": 3.71, "band_gap_eV": 1.15, "gap_is_direct": false, "least_direct_gap_eV": 1.35, "density_g_per_cm3": 4.45, "volume_Å3_per_atom": 26.22, "magnetic_order": "none", "dimensions_of_bonding": 3, "is_polar": true, "nearest_neighbours_Å": {"Cd–P": 2.6, "Ca–P": 2.88, "Ba–P": 3.21}, "neighbours": {"Ba": "6 P (5 at 3.21 to 3.31 and 1 at 3.77 Å), 1 Ca at 3.67 Å and 3 Cd (1 at 3.73 and 2 at 3.77 Å) [BaP₆ octahedron, uneven bonds, angles 81 to 101°]", "Ca": "5 P (1 at 2.88, 2 at 2.97 and 2 at 3.00 Å) and 4 Cd (2 at 3.25 and 2 at 3.38 Å)", "Cd": "4 P (2 at 2.60, 1 at 2.72 and 1 at 2.73 Å) and 4 Ca (2 at 3.25 and 2 at 3.38 Å) [CdP₄ tetrahedron, angles 94 to 114°]", "P1": "2 Cd at 2.60 Å (112° apart), 1 Ca at 2.88 Å and 4 Ba (2 at 3.21, 1 at 3.30 and 1 at 3.77 Å)", "P2": "2 Cd at 2.72 and 2.73 Å, 4 Ca (2 at 2.97 and 2 at 3.00 Å) and 2 Ba at 3.31 Å"}, "shortest_distances_of_other_pairs_Å": {"Ca–Ca": 3.62}, "lowest_mixture_of_other_formulas": [{"formula": "Ba2CdP2", "space_group": "Cmc2_1", "share_of_atoms": 0.5, "formation_energy_eV_per_atom": -1.088, "structure_is_by_analogy": true}, {"formula": "Ca2CdP2", "space_group": "Cmc2_1", "share_of_atoms": 0.5, "formation_energy_eV_per_atom": -1.091, "structure_is_from": "the Materials Project"}], "energy_above_that_mixture_meV_per_atom": -49}, "structure": {"cell": {"a": 4.326, "b": 17.38, "c": 6.975}, "sites": [["Ba", "4a", 0, 0.1985, 0], ["Ca", "4a", 0, 0.0276, 0.308], ["Cd", "4a", 0, 0.4055, 0.1407], ["P", "4a", 0, 0.1661, 0.5337], ["P", "4a", 0, 0.4455, 0.5176]], "relaxed_in": "r²SCAN+rVV10", "before_relaxation": {"source": "a calculated one from the Open Quantum Materials Database", "space_group": "Cmc2_1", "cell": {"a": 4.353, "b": 17.445, "c": 7.057}, "sites": [["Ba", "4a", 0, 0.1987, 0], ["Ca", "4a", 0, 0.0279, 0.3156], ["Cd", "4a", 0, 0.4059, 0.1464], ["P", "4a", 0, 0.1661, 0.5387], ["P", "4a", 0, 0.4451, 0.5232]]}}, "notes_on_the_results": {"notes": ["Through its 6 P, Ba shares a face with 1 Ca, edges with 6 Ba, 1 Ca and 3 Cd, and corners with 2 Ba (Ba–P–Ba 162°), 7 Ca and 6 Cd. Through its 5 P, Ca shares a face with 1 Ba, edges with 1 Ba, 4 Ca and 4 Cd, and corners with 7 Ba, 4 Ca (Ca–P–Ca 141°) and 2 Cd. Through its 4 P, Cd shares edges with 3 Ba and 4 Ca, and corners with 6 Ba, 2 Ca and 4 Cd (Cd–P–Cd 112 to 123°).", "The relaxed crystal is itself among the listed phases, one from OQMD.", "No moments survive from a start with parallel spins.", "The band gap is indirect, from Γ to the zone-boundary point k = (0, 1, 0). The least direct gap lies at the zone-boundary point k = (0, 1, 0). Here k is in the reciprocal axes of the conventional cell."], "on_the_method": {"known_error": "On compounds with a large volume per atom in our tests, it missed measured formation enthalpies by 0.06 eV per atom and volumes by 1.7% on average. Its competing phases and elements may have used any of our builds. Put on one zero, their energies agreed within 0.13 meV per atom in nine of ten, but about one magnetic run in fifty ended in another state."}}, "run_times": {"relaxation_and_ground_state": ["The learned potential PET-MAD, first guess at the structure, which DFT may not use (10 atoms): 10 s on 4 vCPUs (Intel Xeon).", "r²SCAN+rVV10 single point, 2 runs (10 atoms): 15 s (40 k-points, spin-polarised) and 15 s (162 k-points) on 4 vCPUs (AMD EPYC).", "r²SCAN+rVV10 relaxation (10 atoms, 40 k-points, 6 steps): 37 s on 4 vCPUs (Intel Xeon).", "r²SCAN+rVV10 single point with band energies (10 atoms, 40 k-points, bands at 63 k-points): 7 s on 16 vCPUs (AMD EPYC).", "r²SCAN+rVV10 single point with band energies (10 atoms, 40 k-points, bands at 9 k-points): 8 s on 4 vCPUs (AMD EPYC).", "Together these used 7.5 vCPU-minutes."]}}